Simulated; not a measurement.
{"formula": "HfTi2C2", "space_group": "R-3m", "property": "plasma frequency and Fermi velocity", "method": {"name": "r²SCAN", "program": "The DFT code and BoltzTraP2 26.3.1", "known_error": "In our tests on 28 metals, its plasma frequencies missed the measured ones by 13% in the median and were mostly too high, most of all in the magnets Fe and FeSn, at 1.7 and 2.6 times the measured."}, "notes": ["BoltzTraP2 interpolated the bands from 306 irreducible k-points. The sums over the Fermi surface are at 300 K, without spin–orbit coupling. The plasma frequency is Drude's, unscreened. All electrons are taken to have one mean free path λ, which isn't calculated. Correlations that make electrons heavier are left out."], "structure": {"cell": {"a": 3.163, "c": 22.77}, "sites": [["Hf", "3a", 0, 0, 0], ["Ti", "6c", 0, 0, 0.2246], ["C", "6c", 0, 0, 0.3958]], "relaxed_in": "r²SCAN", "starting_structure": "a calculated one from the Alexandria database"}, "values": {"plasma_frequency_eV": 3.26, "rms_fermi_velocity_1e5_m_per_s": 3.21, "resistivity_times_mean_free_path_1e-16_ohm_m2": 16.2, "lowest_plasma_frequency_eV": 2.77, "highest_plasma_frequency_eV": 3.48, "resistivity_times_mean_free_path_along_best_axis_1e-16_ohm_m2": 14.6, "resistivity_times_mean_free_path_along_worst_axis_1e-16_ohm_m2": 21.1}, "ground_state": {"method": "r²SCAN", "program": "dft", "energy_above_hull_meV_per_atom": 71, "magnetic_order": "none"}, "notes_on_the_results": {"notes": ["The plasma frequency is 3.48 eV in the ab plane and 2.77 along c, with a root mean square of 3.26. On their own k-mesh, these sums have 0.52 states per eV and atom at the Fermi level.", "The resistivity times λ is 14.6 × 10⁻¹⁶ Ω m² in the ab plane and 21.1 along c, with a harmonic mean of 16.2."]}, "run_times": {"this_property": ["r²SCAN single point with band energies, 3 runs (5 atoms, 784 k-points): from 10 s (bands at 130 k-points) to 13 s (bands at 320 k-points) on 4 vCPUs (AMD EPYC), summing to 34 s.", "BoltzTraP2, band interpolation and Boltzmann transport, 2 runs (5 atoms, 3 bands): 3 s (306 irreducible k-points) and 4 s (130 irreducible k-points) on 4 vCPUs (Intel Xeon).", "Together these used 2.7 vCPU-minutes."]}}